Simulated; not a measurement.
{"formula": "SrAsF5", "space_group": "Pbcm", "property": "spin–orbit splittings at the band edges", "method": {"name": "r²SCAN with spin–orbit coupling", "program": "dft", "known_error": "In our tests on 11 semiconductors with no atom heavier than tellurium, r²SCAN's split-off energies were typically 5% under the measured ones (in Carrier and Wei, arXiv:cond-mat/0403409), while its gaps are usually too narrow, and its spin splittings have had only one test against measurement (Sakano et al., arXiv:1205.3005)."}, "notes": ["The bands, and so the gap, were made self-consistent with spin–orbit coupling, with no atom moved.", "The crystal has an inversion, which with time reversal keeps every level twofold, so no band's spins are split.", "Coordinates of k are in the reciprocal axes of the conventional cell.", "The remaining notes are on the crystal's structure and ground state.", "The gap of a halide in r²SCAN is typically 25 to 35% too narrow, by our tests."], "values": {"r²SCAN_gap_without_the_coupling_eV": 5.85, "r²SCAN_gap_with_the_coupling_eV": 5.84, "valence_top_at": "zone-boundary point k = (0.5, 0, 0)", "conduction_bottom_at": "Γ", "valence_spin_splitting_meV": 0, "valence_spin_splitting_coefficient_α_eV_Å": 0, "conduction_spin_splitting_meV": 0, "conduction_spin_splitting_coefficient_α_eV_Å": 0}, "structure": {"cell": {"a": 4.407, "b": 8.725, "c": 10.788}, "sites": [["Sr", "4c", -0.0096, 0.25, 0], ["As", "4d", 0.3697, 0.5653, 0.25], ["F", "4d", 0.089, 0.7144, 0.25], ["F", "8e", 0.0982, 0.0108, 0.6176], ["F", "8e", 0.5257, 0.6968, 0.1153]], "relaxed_in": "r²SCAN", "starting_structure": "a guess, made by putting other elements into another crystal's structure, and relaxing or resizing it with learned potentials"}, "ground_state": {"method": "r²SCAN", "program": "dft", "energy_above_hull_meV_per_atom": 28, "magnetic_order": "none"}, "notes_on_the_results": {"notes": ["Without the coupling, neither edge is a threefold level that lies clear of the other bands, so no split-off energy is given."]}, "run_times": {"this_property": ["r²SCAN+SOC single point with band energies (28 atoms, 45 k-points, with a search for the band edges over many further k-points): 40 s on 16 vCPUs (AMD EPYC)."]}}